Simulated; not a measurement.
{"series": "Adatoms on Mo(110) with Pb in a quarter of its top layer", "what_changes": "the adatom", "about": "These values are gathered from the members' own records, and the series may have further members that aren't given here. A pair of members is compared in the methods that have both. The methods disagree on it if two put it in opposite orders, each by more than any stated margin, and it's otherwise too close to tell if one is within that margin. Signs are counted likewise. A percentage is null where the mean size is within the margin. Agreement between methods doesn't show that they're right.", "quantities": [{"quantity": "barrier for hopping, in the easiest direction, in eV", "methods_and_checks": ["Plane-wave PAW in the DFT code. Sites and paths were searched on a learned potential that was corrected to each member's first method, and were converged in every semilocal one, while any hybrid's values are single points. A barrier for hopping is the highest saddle on the lowest route that was found from the adatom's lowest site to a copy of it, less that site's energy. On flat faces, mostly of metals, r²SCAN+rVV10's barriers have a median error of 26% against 87 measurements, which misses our mark of 20%. No strained, capped, alloyed or partly covered metal was among them."], "members": [{"member": "Co", "note": "Its own record lists a doubt, and the adatom is only metastable on the surface. A rearranged structure has an adsorption energy of -4.99 eV in r²SCAN+rVV10.", "r²SCAN+rVV10": 0.967, "PBEsol": 1.175, "RPBE": 1.068}, {"member": "Cu", "r²SCAN+rVV10": 0.784, "PBEsol": 0.763, "RPBE": 0.622}, {"member": "Mo", "note": "Its own record lists a doubt, and the adatom is only metastable on the surface. A rearranged structure has an adsorption energy of -6.15 eV in r²SCAN+rVV10.", "r²SCAN+rVV10": 1.482, "PBEsol": 1.539, "RPBE": 1.401}, {"member": "Ru", "note": "Its own record lists a doubt, and the adatom is only metastable on the surface. A rearranged structure has an adsorption energy of -6.70 eV in r²SCAN+rVV10.", "r²SCAN+rVV10": 1.313, "PBEsol": 1.339, "RPBE": 1.184}, {"member": "W", "note": "Its own record lists a doubt, and the adatom is only metastable on the surface. A rearranged structure has an adsorption energy of -8.38 eV in r²SCAN+rVV10.", "r²SCAN+rVV10": 1.93, "PBEsol": 1.91, "RPBE": 1.771}], "agreement": {"margin": 0.02, "all methods": {"on_each_member's_sign": {"agree": 5, "disagree": 0}, "on_each_pair's_order": {"agree": 10, "disagree": 0}}, "PBEsol against r²SCAN+rVV10": {"on_each_member's_sign": {"agree": 5, "disagree": 0}, "on_each_pair's_order": {"agree": 10, "disagree": 0}, "mean_difference": 0.05, "mean_absolute_difference_as_percent_of_the_mean_size": 5.1, "mean_absolute_difference_in_changes_between_members_as_percent_of_their_mean_size": 19.1}, "RPBE against r²SCAN+rVV10": {"on_each_member's_sign": {"agree": 5, "disagree": 0}, "on_each_pair's_order": {"agree": 10, "disagree": 0}, "mean_difference": -0.086, "mean_absolute_difference_as_percent_of_the_mean_size": 9.8, "mean_absolute_difference_in_changes_between_members_as_percent_of_their_mean_size": 21.5}}}, {"quantity": "barrier for exchange with a surface atom, in eV", "methods_and_checks": ["Plane-wave PAW in the DFT code. Sites and paths were searched on a learned potential that was corrected to each member's first method, and were converged in every semilocal one, while any hybrid's values are single points. In an exchange the adatom takes a surface atom's place, and that atom becomes the adatom. On flat faces, mostly of metals, r²SCAN+rVV10's barriers have a median error of 26% against 87 measurements, which misses our mark of 20%. No strained, capped, alloyed or partly covered metal was among them."], "members": [{"member": "Co", "note": "Its own record lists a doubt, and the adatom is only metastable on the surface. A rearranged structure has an adsorption energy of -4.99 eV in r²SCAN+rVV10.", "r²SCAN+rVV10": 1.519, "PBEsol": 1.091}, {"member": "Mo", "note": "Its own record lists a doubt, and the adatom is only metastable on the surface. A rearranged structure has an adsorption energy of -6.15 eV in r²SCAN+rVV10.", "r²SCAN+rVV10": 1.638, "PBEsol": 1.68, "RPBE": 1.417}, {"member": "Ru", "note": "Its own record lists a doubt, and the adatom is only metastable on the surface. A rearranged structure has an adsorption energy of -6.70 eV in r²SCAN+rVV10.", "r²SCAN+rVV10": 0.548, "PBEsol": 0.582, "RPBE": 0.489}, {"member": "W", "note": "Its own record lists a doubt, and the adatom is only metastable on the surface. A rearranged structure has an adsorption energy of -8.38 eV in r²SCAN+rVV10.", "r²SCAN+rVV10": 1.666, "PBEsol": 1.721, "RPBE": 1.457}], "agreement": {"margin": 0.02, "all methods": {"on_each_member's_sign": {"agree": 4, "disagree": 0}, "on_each_pair's_order": {"agree": 6, "disagree": 0}}, "PBEsol against r²SCAN+rVV10": {"on_each_member's_sign": {"agree": 4, "disagree": 0}, "on_each_pair's_order": {"agree": 6, "disagree": 0}, "mean_difference": -0.0742, "mean_absolute_difference_as_percent_of_the_mean_size": 10.4, "mean_absolute_difference_in_changes_between_members_as_percent_of_their_mean_size": 42.0}, "RPBE against r²SCAN+rVV10": {"on_each_member's_sign": {"agree": 3, "disagree": 0}, "on_each_pair's_order": {"agree": 3, "disagree": 0}, "mean_difference": -0.163, "mean_absolute_difference_as_percent_of_the_mean_size": 12.7, "mean_absolute_difference_in_changes_between_members_as_percent_of_their_mean_size": 14.5}}}, {"quantity": "adsorption energy, in eV", "methods_and_checks": ["Plane-wave PAW in the DFT code. Sites and paths were searched on a learned potential that was corrected to each member's first method, and were converged in every semilocal one, while any hybrid's values are single points. An adsorption energy is from the clean slab and the free atom, and is negative where the atom binds. Against 26 measured adsorption energies of metal atoms, nearly all on metals, r²SCAN+rVV10's median error is 26% (0.53 eV; always guessing the measured median gives 15%), and it binds too strongly in 21. That misses our mark of 10%."], "members": [{"member": "Co", "note": "Its own record lists a doubt, and the adatom is only metastable on the surface. A rearranged structure has an adsorption energy of -4.99 eV in r²SCAN+rVV10.", "r²SCAN+rVV10": -3.696, "PBEsol": -4.659, "RPBE": -3.403}, {"member": "Cu", "r²SCAN+rVV10": -3.448, "PBEsol": -3.446, "RPBE": -2.632}, {"member": "Mo", "note": "Its own record lists a doubt, and the adatom is only metastable on the surface. A rearranged structure has an adsorption energy of -6.15 eV in r²SCAN+rVV10.", "r²SCAN+rVV10": -4.009, "PBEsol": -5.158, "RPBE": -3.952}, {"member": "Ru", "note": "Its own record lists a doubt, and the adatom is only metastable on the surface. A rearranged structure has an adsorption energy of -6.70 eV in r²SCAN+rVV10.", "r²SCAN+rVV10": -5.26, "PBEsol": -6.321, "RPBE": -4.9}, {"member": "W", "note": "Its own record lists a doubt, and the adatom is only metastable on the surface. A rearranged structure has an adsorption energy of -8.38 eV in r²SCAN+rVV10.", "r²SCAN+rVV10": -5.543, "PBEsol": -6.47, "RPBE": -5.232}], "agreement": {"margin": 0.02, "all methods": {"on_each_member's_sign": {"agree": 5, "disagree": 0}, "on_each_pair's_order": {"agree": 10, "disagree": 0}}, "PBEsol against r²SCAN+rVV10": {"on_each_member's_sign": {"agree": 5, "disagree": 0}, "on_each_pair's_order": {"agree": 10, "disagree": 0}, "mean_difference": -0.82, "mean_absolute_difference_as_percent_of_the_mean_size": 18.7, "mean_absolute_difference_in_changes_between_members_as_percent_of_their_mean_size": 42.3}, "RPBE against r²SCAN+rVV10": {"on_each_member's_sign": {"agree": 5, "disagree": 0}, "on_each_pair's_order": {"agree": 10, "disagree": 0}, "mean_difference": 0.367, "mean_absolute_difference_as_percent_of_the_mean_size": 8.4, "mean_absolute_difference_in_changes_between_members_as_percent_of_their_mean_size": 27.5}}}]}